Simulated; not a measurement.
{"formula": "Sr2CdZn4Sn3", "space_group": "P-4m2", "property": "electric field gradients and quadrupole couplings", "method": {"name": "r²SCAN", "program": "dft", "known_error": "In our tests on 74 crystals, 83 quadrupole couplings of various elements lay typically 10% from the measured ones, and within 25% four times in five, though small ones can be far off."}, "notes": ["The gradients are for atoms at rest. Vzz is the tensor's principal value of largest size. A coupling is the size of eQVzz/h, for the isotope's tabulated quadrupole moment Q (Stone, IAEA, INDC(NDS)-0833, 2021). A site's number counts its element's sites in the structure's order.", "Spin–orbit coupling is left out, which can move the gradients at and beside Sn. In our tests it moved some heavy elements' by next to nothing, and Bi's in Bi₂Se₃ by over half.", "The remaining notes are on the crystal's structure and ground state.", "r²SCAN puts grey tin, the reference for Sn, about 0.1 eV per atom too far below white tin, the metal (against the real difference in Mehl et al., arXiv:2010.07168). So a metal's formation energy can be about 0.1 eV too high for each Sn atom, as our fit to measured intermetallics also finds, with a wide scatter. That changes its energy above the hull only where elemental Sn is a competing phase."], "caution": "Some of these results are doubtful; see the notes after them.", "structure": {"cell": {"a": 4.527, "c": 11.577}, "sites": [["Sr", "2g", 0, 0.5, 0.2555], ["Cd", "1a", 0, 0, 0], ["Zn", "1c", 0.5, 0.5, 0.5], ["Zn", "1d", 0, 0, 0.5], ["Zn", "2g", 0, 0.5, 0.8614], ["Sn", "1b", 0.5, 0.5, 0], ["Sn", "2g", 0, 0.5, 0.6335]], "relaxed_in": "r²SCAN", "starting_structure": "a calculated one from the Alexandria database"}, "values": {"sites": {"Sr": {"Vzz_1e21_V_per_m2": 2.18, "asymmetry": 0.78, "isotope": "87Sr", "quadrupole_coupling_size_MHz": 16.1, "highest_NQR_line_MHz": 2.55}, "Cd": {"Vzz_1e21_V_per_m2": -8.7, "asymmetry": 0.0}, "Zn1": {"Vzz_1e21_V_per_m2": -2.51, "asymmetry": 0.0, "Vzz_axis": "along c", "isotope": "67Zn", "quadrupole_coupling_size_MHz": 7.4, "highest_NQR_line_MHz": 2.22}, "Zn2": {"Vzz_1e21_V_per_m2": -2.91, "asymmetry": 0.0, "Vzz_axis": "along c", "isotope": "67Zn", "quadrupole_coupling_size_MHz": 8.59, "highest_NQR_line_MHz": 2.58}, "Zn3": {"Vzz_1e21_V_per_m2": -1.84, "asymmetry": 0.43, "Vzz_axis": "along c (towards a neighbouring Sn)", "isotope": "67Zn", "quadrupole_coupling_size_MHz": 5.42, "highest_NQR_line_MHz": 1.57}, "Sn1": {"Vzz_1e21_V_per_m2": -11.8, "asymmetry": 0.0}, "Sn2": {"Vzz_1e21_V_per_m2": null}}}, "ground_state": {"method": "r²SCAN", "program": "dft", "energy_above_hull_meV_per_atom": 13, "magnetic_order": "none"}, "notes_on_the_results": {"notes": ["In 10²¹ V/m², Vzz comes out as +0.48 (asymmetry 0.19) at Sn2. That isn't given as a value, since it changes much with the k-points.", "At Sr, Cd and Sn1, a coarser mesh of k-points may change the gradient by up to a quarter, or by 0.04 × 10²¹ V/m² where it is small."]}, "run_times": {"this_property": ["r²SCAN single point with electric field gradients, 2 runs (10 atoms): 12 s (784 k-points) and 23 s (1,620 k-points) on 16 vCPUs (AMD EPYC)."]}}